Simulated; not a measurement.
{"formula": "BiVO4", "space_group": "I4_1/amd", "property": "the elastic constants, and the bulk, shear and Young's moduli", "method": {"name": "small strains, starting from the crystal as relaxed in vdW-DF3-opt2", "program": "VASP 6.6.1", "run_in": "vdW-DF3-opt2", "as_run": ["VASP strained the relaxed crystal, in vdW-DF3-opt2."], "in_general": "The cell is strained slightly along each independent direction, its atoms are relaxed, and the elastic constants are read from the stresses, in the ground state's own method and magnetic order. The moduli are Hill's means for a dense polycrystal at 0 K. They say how a perfect crystal gives at first, and nothing of when it yields or breaks. Our DFT code, VASP or ABINIT gives the forces and stresses, and our own scripts fit the constants to them. Outside our DFT code they also relax the atoms, and they correct VASP's stress for its cutoff."}, "notes": ["VASP strained the relaxed crystal, in vdW-DF3-opt2."], "caution": "Some of these results are doubtful; see the notes after them.", "structure": {"origin_choice": 2, "cell": {"a": 7.324, "c": 6.458}, "sites": [["Bi", "4a", 0, 0.75, 0.125], ["V", "4b", 0, 0.25, 0.375], ["O", "16h", 0, 0.0685, 0.2058]], "relaxed_in": "vdW-DF3-opt2", "starting_structure": "a measured one from the Crystallography Open Database"}, "values": {"bulk_modulus_in_GPa": 119, "shear_modulus_in_GPa": 36, "Young's_modulus_in_GPa": 97}, "notes_on_the_results": {"notes": ["Elastic constants in GPa (atoms relaxed under strains of about 1%, x along a and y in the plane of a and b): C₁₁ = 201, C₁₂ = 43.4, C₁₃ = 85.9, C₃₃ = 270, C₄₄ = 35.1, C₆₆ = 8.7.", "A polycrystal, by Hill's mean: bulk modulus 119 GPa, shear modulus 35.7 GPa, Young's modulus 97.4 GPa, Poisson's ratio 0.36. The crystal is so anisotropic that the mean is only a rough guide, since Reuss's and Voigt's bounds put the shear modulus between 25.2 and 46.2 GPa."]}, "run_times": {"this_calculation": ["The learned potential PET-OMat, finite-difference Hessian to precondition DFT's relaxation, 4 runs (12 atoms): 11 to 12 s each on 4 vCPUs (AMD EPYC), summing to 46 s.", "VASP, vdW-DF3-opt2 relaxation in a fixed cell for the elastic constants, 4 runs (12 atoms, 5×5×5 k-mesh): from 3.0 min to 7.1 min (both of those: 3 steps) on 16 vCPUs (AMD EPYC), summing to 20 min.", "Together these used 5.3 vCPU-hours."]}}